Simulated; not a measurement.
{"formula": "K2TlCrCl6", "space_group": "P2_1/c", "property": "magnetic ordering temperature, exchange couplings and magnons", "method": {"name": "r²SCAN+U+rVV10 (U = 1 eV on Cr) fit to collinear orders' energies, with a classical Monte Carlo", "program": "The DFT code and UppASD 6.0.2", "known_error": "On oxides and fluorides with a U it was mostly too low, and came within a quarter of the measured ordering temperature for 7 of 9 in our first test but only 1 of 11 in a second, where it gave 0.1 to 2 times the measured one, and it was far too high for a ferromagnetic iodide."}, "notes": ["The couplings are from the energies of collinear orders, with the relaxed crystal held. 13 runs were made, in cells of up to 40 atoms. The k-meshes have 12 to 24 points.", "The Curie–Weiss temperature is much rougher than an ordering temperature, and can have the wrong sign where couplings compete.", "With the same couplings, quantum spins S would have mean-field and Curie–Weiss temperatures (S + 1)/S times as large as these classical ones.", "With a U the couplings and magnons may still be too strong. Classical spins order too low, which can hide that in the temperature.", "The values leave out spin–orbit coupling.", "The remaining notes are on the crystal's structure and ground state.", "In our tests on five chlorides and bromides, the gap in r²SCAN with a U was up to 1.5 eV too narrow.", "r²SCAN+U+rVV10 can choose the wrong magnetic order, or give one to a crystal that really has none."], "caution": "Some of these results are doubtful; see the notes after them.", "values": {"neel_temperature_K": null}, "structure": {"cell": {"a": 7.002, "b": 7.67, "c": 12.527, "beta": 125.37}, "sites": [["K", "4e", 0.287, 0.0856, 0.7522], ["Tl", "2a", 0, 0, 0], ["Cr", "2d", 0.5, 0, 0.5], ["Cl", "4e", 0.1659, 0.0408, 0.2841], ["Cl", "4e", 0.2688, 0.6566, 0.0495], ["Cl", "4e", 0.4173, 0.2337, 0.0632]], "relaxed_in": "r²SCAN+U+rVV10 (U = 1 eV on Cr)", "starting_structure": "a calculated one from the Alexandria database"}, "ground_state": {"method": "r²SCAN+U+rVV10", "program": "dft", "energy_above_hull_meV_per_atom": 30, "magnetic_order": "antiferromagnetic"}, "notes_on_the_results": {"notes": ["The fit is too poor for any of the figures below to be given as a value. Such a misfit comes from couplings of more than two spins, from orbitals that are filled differently in different orders, or from longer couplings than could be fitted.", "They are fitted to E = −Σ J e·e over pairs of unit vectors, so a positive J favours parallel spins. There are 4 couplings, out to 7.7 Å, which take in those of longer bonds. Of the couplings, 1 is too small to tell from none, and taken as none. The fit misses the energies by 0.10 meV per spin, where those energies span 1.0 meV per spin. The spins are Cr 3.0 μB, by the orders' net moments.", "The chief couplings in meV, each with the first atom's number of such neighbours and how their spins lie: Cr–Cr −0.17 (2 at 7.00 Å, opposed), −0.06 (4 at 7.22 Å, parallel), −0.13 (4 at 7.34 Å, opposed).", "All of one atom's couplings add up to: Cr +0.64 meV. In such a sum each counts as positive where it favours this order. In the model, parallel spins lie 0.87 meV per spin above this order, with the structure held.", "Cooled in UppASD, the model ends in a spiral or canted state, under 0.01 meV per spin below this order. That gain is only 0.6% of the cooled state's energy. In that state the Cr–Cr pairs at 7.00 Å that are opposed in this order have a mean cosine of −0.92, and the Cr–Cr pairs at 7.22 Å that are parallel in this order have a mean cosine of +0.77. That is so near to this order that it counts as the same.", "In a classical Monte Carlo (UppASD) it orders at 1.3 K, against 2.5 K in mean field. The Curie–Weiss temperature is −4.3 K for these classical spins.", "Magnons, by UppASD's linear spin-wave theory without anisotropy: their band is 0.58 meV wide, and long waves travel at 0.51 km/s in the fastest direction. The long waves' speed in the slowest direction couldn't be settled.", "The remaining notes are on the crystal's structure and ground state.", "The spins lie 7.0 Å or more apart and hardly couple, so they would be paramagnetic at all but the lowest temperatures."]}, "run_times": {"this_property": ["r²SCAN+U+rVV10 single point, 13 runs (spin-polarised): from 7 s (20 atoms, 24 k-points) to 30 s (40 atoms, 12 k-points) on 16 vCPUs, summing to 4.2 min.", "UppASD, classical Heisenberg Monte Carlo temperature scan with the model's ground state and spin waves (4 spins and 20 couplings per cell, supercells of some thousands of spins): 82 s on 16 vCPUs (Intel Xeon).", "Together these used 89 vCPU-minutes."]}}